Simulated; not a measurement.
{"formula": "CsHo2Ag3Te5", "space_group": "Cmcm", "property": "Bader charges", "method": {"name": "r²SCAN+rVV10, with Bader's analysis of the density", "program": "our DFT code", "known_error": "In our tests on ten compounds of lanthanides with 4f in the core, our DFT code's charge on the lanthanide was 0.03 to 0.08 e higher than VASP's, and no other element's differed by more."}, "notes": ["Sites are numbered by element in the order of the structure's list, and are given only where an element's atoms differ by 0.05 e or more.", "A Bader charge is not an oxidation state: in a salt it's usually smaller, and in an alloy it also counts how the atoms share the space.", "Our own script averages the atoms' charges, and gives any maximum of the density on a bond between two like atoms of a non-metal or metalloid to those atoms.", "The values leave out spin–orbit coupling.", "The remaining notes are on the crystal's structure and ground state.", "Ho is calculated as trivalent, with its 4f electrons held in the core, so their moment and levels are left out. Its PAW file is pslibrary's, regenerated with an added f projector that was set by agreement with VASP.", "r²SCAN+rVV10 puts Cu's and Ag's filled d levels too high, so such a compound's gap is typically 0.6 to 1.1 eV too narrow, and can close.", "With spin–orbit coupling a gap in r²SCAN+rVV10 is usually too narrow, so it needn't be nearer the real one than the gap without.", "The ground state's values with spin–orbit coupling are our DFT code's without it, plus the changes that VASP finds in r²SCAN, since our DFT code can't add it with our PAW files that hold 4f electrons in the core."], "caution": "The crystal's structure or ground state is in some doubt; see the notes after the results.", "structure": {"cell": {"a": 4.509, "b": 16.222, "c": 18.434}, "sites": [["Cs", "4c", 0, 0.0563, 0.25], ["Ag", "4c", 0, 0.3405, 0.25], ["Ag", "8f", 0, 0.4186, 0.5345], ["Ho", "8f", 0, 0.193, 0.5945], ["Te", "4c", 0, 0.7429, 0.25], ["Te", "8f", 0, 0.177, 0.0711], ["Te", "8f", 0, 0.4345, 0.119]], "relaxed_in": "r²SCAN+rVV10", "starting_structure": "a measured one from the Crystallography Open Database"}, "values": {"mean_charges_e": {"Cs": 0.77, "Ag": 0.12, "Ho": 1.79, "Te": -0.94}, "charges_of_unlike_sites_e": {"Ag1": 0.06, "Ag2": 0.15, "Te1": -0.89, "Te2": -1.01, "Te3": -0.9}, "mean_basin_volumes_Å3": {"Cs": 36.7, "Ag": 22.9, "Ho": 17.4, "Te": 39.4}}, "ground_state": {"method": "r²SCAN+rVV10", "program": "our DFT code", "energy_above_hull_meV_per_atom": 0, "magnetic_order_without_4f_moments": "none"}, "notes_on_the_results": {"notes": ["The remaining notes are on the crystal's structure and ground state.", "The ground state's band edges weren't searched for again with spin–orbit coupling, so its gap with that may be too wide."]}, "run_times": {"this_property": ["Our DFT code, r²SCAN+rVV10 single point with Bader charges (22 atoms, 54 k-points): 20 s on 16 vCPUs (AMD EPYC)."]}}